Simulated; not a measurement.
{"formula": "SrBi2InO6", "space_group": "R3", "property": "magnetic moments under pressure", "method": {"name": "r²SCAN, from cells of slightly less and more volume with the shape and atoms relaxed, at 0 K", "program": "dft", "known_error": "In our tests of r²SCAN on three strongly magnetic metals, the net moment's fall with pressure was within 12% of the measured one in two of them, but three times too small in YFe₂, and in 29 crystals whose d ln m/d ln V was 1 or more, another meta-GGA found no magnetic order in half, and typically differed by a factor of two in the rest."}, "notes": ["The values leave out spin–orbit coupling.", "The remaining notes are on the crystal's structure and ground state.", "Without a U, r²SCAN can turn an insulating oxide or halide with moments into a metal.", "r²SCAN can give a metal moments that are too large, or that the real one lacks, and can choose the wrong order."], "caution": "Some of these results are doubtful; see the notes after them.", "structure": {"cell": {"a": 5.886, "c": 15.509}, "sites": [["Sr", "3a", 0, 0, 0], ["Bi", "3a", 0, 0, 0.2192], ["Bi", "3a", 0, 0, 0.7275], ["In", "3a", 0, 0, 0.5161], ["O", "9b", 0.0238, 0.3128, 0.1243], ["O", "9b", 0.0791, 0.7069, 0.2838]], "relaxed_in": "r²SCAN", "starting_structure": "a calculated one from the Alexandria database"}, "values": {"log_moment_slope_with_log_volume": null, "hydrostatic_bulk_modulus_GPa": 109}, "ground_state": {"method": "r²SCAN", "program": "dft", "energy_above_hull_meV_per_atom": 106, "magnetic_order": "ferromagnetic", "kind_of_order_is_decided_in_this_method": false}, "notes_on_the_results": {"notes": ["With 2% less and more volume (steps of 0.02 in ln V), and the shape and atoms relaxed, in the same magnetic order, the pressure changes by +2.18 and −2.17 GPa, which is a bulk modulus of 109 GPa. Each 1% of volume changes a by 0.15% and c by 0.70%.", "The integral of the spin density's size, which is 0.10 μB per atom, changes by +6.60% when squeezed and by −3.16% when stretched. Those make no single slope, as where the spin state changes. The squeezed side alone gives a d ln m/d ln V of −3.30 and the stretched side −1.58, and neither counts as a result.", "The remaining notes are on the crystal's structure and ground state.", "The magnetic order is undecided, since no order with opposed spins was tried.", "By the formula's charges, its Bi has a partly filled s shell, so in the real crystal those ions may split into two valences, and have no moments. In our tests the lowest forms of BaBiO₃, SrBiO₃ and BiO₂ had two Bi sites and no moments."]}, "run_times": {"this_property": ["r²SCAN relaxation in a fixed cell, 7 runs (10 atoms, 9×9×9 k-mesh, spin-polarised): from 29 s (5 steps) to 1.9 min (6 steps) on 16 vCPUs, summing to 8.2 min."]}}